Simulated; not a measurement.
{"formula": "MgZrGa2", "space_group": "P4/mmm", "property": "optical response and colour of a metal", "method": {"name": "r²SCAN", "program": "dft", "known_error": "In our tests on 21 metals, its reflectance near 633 nm missed the measured one by 4 percentage points in the median, but by 19 to 28 in copper, TiN and AuAl₂, and in an earlier test by 38 in VN."}, "notes": ["The spectrum is that of independent particles, without local fields or spin–orbit coupling. The free electrons' damping isn't calculated, but taken as 0.1 eV. The transitions between bands are smeared by 0.1 eV, and their lifetimes, which would smooth peaks and dips, are left out.", "A reflectance is a flat surface's at normal incidence, and the colour is that of its mirror reflection in daylight. They and ε are means over polarisations. The film is free-standing and has that mean ε, and the sunlight is AM1.5G. The sphere is far smaller than the wavelength, and a value for a range is a mean over photon energy.", "The lowest plasmon is taken as the first energy at which ε₁ rises through zero with an ε₂ under 2, or under 5 if that zero is sharp. The strongest peak of energy loss can lie far higher. Over 8 eV ε₁ often grazes zero, so the plasmon can be many eV wide, and another zero could have counted. Its energy hasn't been tested against measurement."], "values": {"unscreened_plasma_energy_of_free_electrons_eV": 5.5, "least_unscreened_plasma_energy_over_polarisations_eV": 5.31, "polarisation_of_plasmon_and_onset": "none, as they are those of the mean ε", "lowest_plasmon_eV": 14.97, "interband_onset_eV": null, "reflectance_percent": {"450 nm": 57, "550 nm": 54, "633 nm": 54, "650 nm": 53}, "permittivity_at_633_nm": {"ε1": 8.7, "ε2": 24}, "interband_ε2": {"0.5 eV": 17, "0.75 eV": 19, "1 eV": 18, "1.25 eV": 16, "1.5 eV": 16, "2 eV": 24, "3 eV": 19, "5 eV": 11}, "colour_CIELAB": {"L*": 78, "a*": 1, "b*": -3, "C*": 3}, "sunlight_absorbed_by_an_opaque_piece_percent": 43, "daylight_through_a_10_nm_film_percent": 18, "width_of_hyperbolic_range_eV": 0.0, "absorption_of_a_small_sphere_in_water_um2_per_um3": {"400 to 700 nm": 11, "700 to 1350 nm": 6.2}, "mean_interband_ε2_from_800_to_2500_nm": 17}, "structure": {"cell": {"a": 4.222, "c": 4.002}, "sites": [["Mg", "1a", 0, 0, 0], ["Zr", "1c", 0.5, 0.5, 0], ["Ga", "2e", 0, 0.5, 0.5]], "relaxed_in": "r²SCAN", "starting_structure": "a calculated one from the Open Quantum Materials Database"}, "ground_state": {"method": "r²SCAN", "program": "dft", "energy_above_hull_meV_per_atom": 8, "magnetic_order": "none"}, "notes_on_the_results": {"notes": ["The free electrons' plasma energy is 5.50 eV (5.3 across c and 5.9 along c). The mean ε₁ first rises through zero at 1.29 eV, but with an ε₂ of 17 that is too damped to count as a plasmon. The lowest zero that is sharp, or has little loss, is the plasmon at 14.97 eV.", "Up to 8 eV, the mean ε₂ of the transitions between bands has local peaks of 19 at 0.8 eV and 25 at 2.5 eV. It is already over 1 at 0.3 eV, the lowest energy that is looked at, so no onset is given. A clear window, in which it stays under 1 just above the plasmon, is looked for only where the plasmon lies under 5 eV.", "At 633 nm, by axis, ε is 14 + 27i across c and −1.4 + 18i along c.", "The absorption of a small sphere of it in water has no strong, clear peak between 0.5 and 5 eV, but rises to 46 μm² per μm³ by 5 eV. The sphere's plasmon needs ε₁ near −3.5 and a small ε₂.", "From 1.14 eV to 2.63 eV, ε₁ is negative for one polarisation and positive for another, and that is the widest of several such stretches. But to count as hyperbolic it has to be larger in size than ε₂ in both, and no such range is 0.05 eV wide. Within that stretch it comes nearest at 1.32 eV, where ε is 5.5 + 14i across c and −8.4 + 22i along c."]}, "run_times": {"this_property": ["r²SCAN single point with independent-particle optics (4 atoms, 800 k-points, 27 empty bands): 5.2 min on 4 vCPUs (AMD EPYC)."]}}